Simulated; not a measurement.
{"formula": "V4FeRh", "space_group": "P4/mmm", "property": "relaxed structure and formation energy", "method": {"name": "r²SCAN", "program": "dft", "known_error": "On magnetic metals in our tests, it missed measured formation enthalpies by 0.08 eV per atom and volumes by 2% on average. Its competing phases and elements may have used any of our builds. Put on one zero, their energies agreed within 0.13 meV per atom in nine of ten, but about one magnetic run in fifty ended in another state."}, "notes": ["A learned potential took the relaxation's first steps, and DFT finished it. No distortion of lower symmetry was looked for, except any that an order of spins or orbitals brings, so the crystal may be unstable against one.", "The hull is built from a list of measured and predicted phases of these elements, in the same method. Most of those were relaxed by a learned potential and then loosely by DFT, which in a few left the potential's cell as it was.", "In our tests the cohesive energies of 22 transition metals missed by 0.4 eV per atom on average, and a compound carries its elements' errors in proportion.", "The states at the Fermi level are averaged over about 0.1 eV.", "A label such as V1 counts that element's sites, in the structure's order.", "The formation energy is relative to bcc V, ferromagnetic bcc Fe and fcc Rh.", "Our list of phases has no other structure of this formula, so none was compared.", "r²SCAN puts the magnetic metals Cr, Fe and Co too low in energy beside many of their compounds, so one that has been made can seem unstable, most of all where that element is among its competing phases. In our tests, the formation energies of CoSb, Co₂P, Zr₂Co, HfCo₂, FeGe, FeSi and Cr₃Si lay about 0.1 to 0.2 eV per atom above measured ones, but those of Pt's alloys with Cr or Fe (CrPt₃, FePt, FePt₃ and Fe₃Pt) lay about as far below.", "r²SCAN can give a metal moments that are too large, or that the real one lacks, and can choose the wrong order."], "values": {"formation_energy_eV_per_atom": -0.209, "energy_above_hull_meV_per_atom": 71, "cohesive_energy_eV_per_atom": 5.01, "band_gap_eV": 0.0, "states_at_fermi_level_per_eV_per_atom": 0.76, "unenhanced_sommerfeld_coefficient_mJ_per_K2_per_mol_of_atoms": 1.79, "density_g_per_cm3": 7.6, "volume_Å3_per_atom": 13.19, "magnetic_order": "ferrimagnetic", "kind_of_order_is_decided_in_this_method": true, "net_moment_μB_per_formula_unit": 1.15, "dimensions_of_bonding": 3, "is_polar": false, "nearest_neighbours_Å": {"V–Fe": 2.55, "V–V": 2.57, "V–Rh": 2.62}, "neighbours": {"V1": "9 V (4 at 2.57, 4 at 2.97 and 1 at 3.13 Å), 4 Rh at 2.62 Å and 1 Fe at 2.92 Å", "V2": "4 Fe at 2.55 Å, 9 V (4 at 2.57, 1 at 2.90 and 4 at 2.97 Å) and 1 Rh at 3.04 Å", "Fe": "10 V (8 at 2.55 and 2 at 2.92 Å) and 4 Fe at 2.97 Å", "Rh": "10 V (8 at 2.62 and 2 at 3.04 Å) and 4 Rh at 2.97 Å"}, "lowest_mixture_of_other_formulas": [{"formula": "V3Rh", "space_group": "Pm-3n", "share_of_atoms": 0.583, "formation_energy_eV_per_atom": -0.365, "structure_is_from": "the Materials Project"}, {"formula": "VFe2", "space_group": "I4/mmm", "share_of_atoms": 0.25, "formation_energy_eV_per_atom": -0.127, "structure_is_by_analogy": true}, {"formula": "V7Rh", "space_group": "I4/mmm", "share_of_atoms": 0.167, "formation_energy_eV_per_atom": -0.214, "structure_is_from": "Alexandria"}], "energy_above_that_mixture_meV_per_atom": 71}, "structure": {"cell": {"a": 2.97, "c": 8.973}, "sites": [["V", "2g", 0, 0, 0.3257], ["V", "2h", 0.5, 0.5, 0.1614], ["Fe", "1a", 0, 0, 0], ["Rh", "1d", 0.5, 0.5, 0.5]], "relaxed_in": "r²SCAN", "before_relaxation": {"source": "a calculated one from the Alexandria database", "space_group": "P4/mmm", "cell": {"a": 2.953, "c": 8.954}, "sites": [["V", "2g", 0, 0, 0.3203], ["V", "2h", 0.5, 0.5, 0.1589], ["Fe", "1a", 0, 0, 0], ["Rh", "1d", 0.5, 0.5, 0.5]]}}, "run_times": {"relaxation_and_ground_state": ["The learned potential PET-OMat, first guess at the structure, which DFT may not use (6 atoms): 6 s on 4 vCPUs (AMD EPYC).", "r²SCAN single point, 4 runs (spin-polarised): from 32 s (6 atoms, 128 k-points) to 4.5 min (12 atoms, 400 k-points, light settings) on 4 vCPUs, summing to 6.1 min.", "r²SCAN single point, 5 runs (12 atoms, spin-polarised, light settings): from 28 s (300 k-points) to 1.9 min (400 k-points) on 16 vCPUs (AMD EPYC), summing to 5.3 min.", "r²SCAN relaxation, 2 runs (spin-polarised): 9 s (6 atoms, 486 k-points, 8 steps) and 20 s (12 atoms, 294 k-points, 6 steps) on 16 vCPUs (AMD EPYC).", "r²SCAN single point, 24 runs: from 6 s (6 atoms, 588 k-points, light settings) to 58 s (12 atoms, 400 k-points, spin-polarised, light settings) on 4 vCPUs, summing to 7.7 min.", "r²SCAN single point, 8 runs (12 atoms, spin-polarised): from 10 s (294 k-points, light settings) to 19 s (400 k-points, light settings) on 16 vCPUs (AMD EPYC), summing to 1.8 min.", "r²SCAN single point with band energies (6 atoms, 1,152 k-points, bands at 247 k-points, spin-polarised): 14 s on 16 vCPUs (AMD EPYC).", "Together these used 3.0 vCPU-hours."]}}